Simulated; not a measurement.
{"formula": "SrCu2SeS", "space_group": "Cmcm", "property": "orbital make-up of the electronic states", "method": {"name": "r²SCAN, with Löwdin's projections of the states", "program": "our DFT code", "known_error": "In our tests on 61 crystals, our DFT code and VASP agreed within 0.05 eV on a centre and 1 point on a share nine times in ten, but another choice of orbitals often changes a share by 10 to 60% of itself, and typically moves a centre by 0.1 eV, or by 0.3 for an early metal's d and 0.7 for a metal's p."}, "notes": ["Our DFT code projects the states on free atoms' orbitals, made orthogonal by Löwdin's method, and our own script averages over energy, so counts and shares are approximate.", "A shell's centre is the mean energy of the middle 80% of its filled states, over all its element's atoms, and its marks are the means around their 10% and 90% points. Its count includes its share of the bonds, so a formally empty shell has one too.", "Energies are from the Fermi level, and states are counted down to −12 eV, or −17 for Se 4p and S 3p. A shell may have gaps between its marks, so its centre is a mean and needn't be a level. Weight in a distant band can pull a mark far out, and the centre too.", "Densities of states are of both spins, and are converged to about 5%, except beside narrow peaks and in dips. Those at the Fermi level are averaged over about 0.1 eV, so beside a steep edge they take in its tail.", "The rest of the states lies in shells that aren't named, such as most elements' outer s, or in no orbital, as between the atoms. Most metals' empty p shells aren't projected on, so their neighbours' counts and shares take in part of that weight.", "The empty d shell of Sr is projected on for the shares, and not for the counts.", "The d shell of Sr is wide enough to take in part of the neighbours' states, so its weight at the Fermi level can be too high.", "These states are calculated without spin–orbit coupling, which would split Se 4p.", "The remaining notes are on the crystal's structure and ground state.", "r²SCAN puts Cu's and Ag's filled d levels too high, so such a compound's gap is typically 0.6 to 1.1 eV too narrow, and can close."], "structure": {"cell": {"a": 4.042, "b": 12.211, "c": 7.861}, "sites": [["Sr", "4c", 0, 0.4456, 0.25], ["Cu", "8f", 0, 0.1868, 0.0521], ["Se", "4c", 0, 0.728, 0.25], ["S", "4a", 0, 0, 0]], "relaxed_in": "r²SCAN", "starting_structure": "a calculated one from the Alexandria database"}, "values": {"filled_shells": {"Cu 3d": {"electrons_per_atom": 9.8, "centre_eV": -2.35, "lower_mark_eV": -3.9, "upper_mark_eV": -1.3}, "Se 4p": {"electrons_per_atom": 5.0, "centre_eV": -3.95, "lower_mark_eV": -6.1, "upper_mark_eV": -0.9}, "S 3p": {"electrons_per_atom": 5.3, "centre_eV": -3.24, "lower_mark_eV": -5.0, "upper_mark_eV": -1.2}}, "states_at_the_fermi_level_per_eV_per_atom": 0.011, "mean_states_per_eV_per_atom_in_ranges_from_the_fermi_level": {"−1.5 to 0 eV": 0.64, "−0.3 to 0 eV": 0.066, "0 to 0.3 eV": 0.007, "0 to 1.5 eV": 0.11}, "shares_at_the_fermi_level_percent": {"Se 4p": 43, "Cu 3d": 40, "S 3p": 7, "Sr 4d": 2, "the rest": 8}, "states_at_the_fermi_level_per_eV_per_atom_of_its_element": {"Sr 4d": 0.001, "Cu 3d": 0.011, "Se 4p": 0.023, "S 3p": 0.004}}, "ground_state": {"method": "r²SCAN", "program": "our DFT code", "energy_above_hull_meV_per_atom": 71, "magnetic_order": "none"}, "notes_on_the_results": {"notes": ["Within 1.5 eV of the Fermi level the density of states, per eV and atom and averaged over about 0.1 eV, is highest (1.89) at the lower end of that range. Within 1.5 eV of the Fermi level it is lowest (0.006) at +0.05 eV."]}, "run_times": {"this_property": ["Our DFT code, r²SCAN single point with density of states, 2 runs (10 atoms, 405 k-points, 2,601-point k-mesh for the density of states): 36 to 39 s each on 16 vCPUs (AMD EPYC).", "Of these, the runs added for the analysis of the shells (methods run: r²SCAN) used 10 vCPU-minutes.", "Of these, the runs added for the analysis of the Fermi level (methods run: r²SCAN) used 9.6 vCPU-minutes.", "A calculation may also rest on runs that weren't added for it."]}}